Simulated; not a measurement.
{"formula": "SrCrTeO6", "space_group": "P-31c", "property": "relaxed structure and formation energy", "method": {"name": "r²SCAN", "program": "dft", "known_error": "On oxides and halides in our tests, it missed measured formation enthalpies by 0.07 eV per atom and volumes by 1% on average. Its competing phases and elements may have used any of our builds. Put on one zero, their energies agreed within 0.13 meV per atom in nine of ten, but about one magnetic run in fifty ended in another state."}, "notes": ["A learned potential took the relaxation's first steps, and DFT finished it. No distortion of lower symmetry was looked for, except any that an order of spins or orbitals brings, so the crystal may be unstable against one.", "The values with spin–orbit coupling rest on a further run, with no atom moved and the spins started along c. All the others leave it out.", "The hull is built from a list of measured and predicted phases of these elements, in the same method. Most of those were relaxed by a learned potential and then loosely by DFT, which in a few left the potential's cell as it was.", "In our tests the cohesive energies of 22 transition metals missed by 0.4 eV per atom on average, and a compound carries its elements' errors in proportion.", "Our list of phases has no other structure of this formula, so none was compared.", "Its gap is called direct or indirect in the zone of the magnetic cell, which is twice as large as the crystal's primitive cell and folds its bands.", "r²SCAN can choose the wrong magnetic order, or give one to a crystal that really has none."], "caution": "Some of these results are doubtful; see the notes after them.", "values": {"formation_energy_eV_per_atom": -2.057, "energy_above_hull_meV_per_atom": 13, "cohesive_energy_eV_per_atom": 4.79, "band_gap_eV": 0.92, "gap_is_direct": false, "least_direct_gap_eV": 0.96, "density_g_per_cm3": 4.93, "volume_Å3_per_atom": 13.6, "magnetic_order": "antiferromagnetic", "kind_of_order_is_decided_in_this_method": true, "net_moment_μB_per_formula_unit": 0.0, "formation_energy_with_spin_orbit_eV_per_atom": -2.049, "band_gap_with_spin_orbit_eV": 0.92, "dimensions_of_bonding": 3, "is_polar": false, "nearest_neighbours_Å": {"Cr–O": 1.92, "Te–O": 1.93, "Sr–O": 2.54}, "neighbours": {"Sr": "6 O at 2.54 Å [SrO₆ octahedron, angles 84 to 96°]", "Cr": "6 O at 1.92 Å [CrO₆ octahedron, angles 80 to 99°]", "Te": "6 O at 1.93 Å [TeO₆ octahedron, angles 79 to 99°]", "O": "1 Cr at 1.92 Å, 1 Te at 1.93 Å (Cr–O–Te 100°) and 1 Sr at 2.54 Å"}, "lowest_mixture_of_other_formulas": [{"formula": "SrCrO4", "space_group": "P2_1/c", "share_of_atoms": 0.476, "formation_energy_eV_per_atom": -2.553, "structure_is_from": "the Materials Project"}, {"formula": "SrTe3O8", "space_group": "P4_2/m", "share_of_atoms": 0.381, "formation_energy_eV_per_atom": -1.535, "structure_is_from": "the Materials Project"}, {"formula": "Cr2TeO6", "space_group": "P4_2/mnm", "share_of_atoms": 0.143, "formation_energy_eV_per_atom": -1.886}], "energy_above_that_mixture_meV_per_atom": 13}, "structure": {"cell": {"a": 5.118, "c": 10.789}, "sites": [["Sr", "2b", 0, 0, 0], ["Cr", "2c", "1/3", "2/3", 0.25], ["Te", "2d", "2/3", "1/3", 0.25], ["O", "12i", -0.0021, 0.3826, 0.6499]], "relaxed_in": "r²SCAN", "before_relaxation": {"source": "a calculated one from the Alexandria database", "space_group": "P-31c", "cell": {"a": 5.2, "c": 10.91}, "sites": [["Sr", "2b", 0, 0, 0], ["Cr", "2c", "1/3", "2/3", 0.25], ["Te", "2d", "2/3", "1/3", 0.25], ["O", "12i", 0.0012, 0.3824, 0.6493]]}}, "notes_on_the_results": {"notes": ["Through its 6 O, Sr shares corners with 6 Cr and 6 Te. Through its 6 O, Cr shares edges with 3 Te, and corners with 6 Sr. Through its 6 O, Te shares edges with 3 Cr, and corners with 6 Sr.", "The formation energy is relative to fcc Sr (ferromagnetic in r²SCAN, unlike the real metal; the moments lower that metal by about 8 meV per Sr atom), antiferromagnetic bcc Cr, trigonal Te and O₂ molecules.", "The relaxed crystal is itself among the listed phases, one from Alexandria.", "In its magnetic order, a distortion strains the crystal by up to 1.8% and shifts atoms by up to 0.07 Å, which is averaged out in the structure that is given. Before that averaging, Cr has 6 O (2 at 1.84, 1 at 1.95 and 3 at 1.96 Å).", "Without a U, the gap in r²SCAN of a compound with moments on an open d shell can be several times too narrow."]}, "run_times": {"relaxation_and_ground_state": ["The learned potential PET-OMat, first guess at the structure, which DFT may not use (18 atoms): 10 s on 4 vCPUs (AMD EPYC).", "r²SCAN single point, 4 runs (18 atoms, spin-polarised): from 17 s to 33 s (both of those: 108 k-points, light settings) on 4 vCPUs (AMD EPYC), summing to 99 s.", "r²SCAN single point, 9 runs (spin-polarised): from 9 s (18 atoms, 147 k-points, light settings) to 23 s (18 atoms, 500 k-points) on 16 vCPUs, summing to 2.1 min.", "r²SCAN relaxation (18 atoms, 256 k-points, spin-polarised, 6 steps): 59 s on 16 vCPUs (AMD EPYC).", "r²SCAN single point (18 atoms, 147 k-points, light settings): 8 s on 4 vCPUs (AMD EPYC).", "r²SCAN single point, 13 runs (spin-polarised): from 11 s (18 atoms, 108 k-points, light settings) to 45 s (36 atoms, 96 k-points, light settings) on 16 vCPUs, summing to 5.9 min.", "r²SCAN relaxation, 6 runs (spin-polarised): from 36 s (18 atoms, 108 k-points, 11 steps) to 3.3 min (36 atoms, 90 k-points, 6 steps) on 16 vCPUs (AMD EPYC), summing to 7.7 min.", "r²SCAN single point with band energies, 3 runs (36 atoms, spin-polarised): from 26 s (30 k-points, bands at 12 k-points) to 1.9 min (90 k-points, bands at 186 k-points) on 16 vCPUs (AMD EPYC), summing to 3.7 min.", "r²SCAN+SOC single point with band energies (36 atoms, 30 k-points, bands at 12 k-points): 5.5 min on 16 vCPUs (AMD EPYC).", "Together these used 7.0 vCPU-hours."]}}